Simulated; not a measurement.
{"formula": "ScTi2Al3", "space_group": "Imma", "property": "altermagnetism and spin splitting", "method": {"name": "r²SCAN", "program": "dft", "known_error": "Its classing of a given order agreed with a second analysis for all 137 antiferromagnets in our tests, so it is as sure as the calculated order and structure."}, "notes": ["The remaining notes are on the crystal's structure and ground state.", "r²SCAN can give a metal moments that are too large, or that the real one lacks, and can choose the wrong order."], "structure": {"cell": {"a": 4.052, "b": 8.364, "c": 12.162}, "sites": [["Sc", "4e", 0, 0.25, 0.1634], ["Ti", "4e", 0, 0.25, 0.5022], ["Ti", "4e", 0, 0.25, 0.834], ["Al", "4a", 0, 0, 0], ["Al", "8h", 0, 0.0085, 0.6654]], "relaxed_in": "r²SCAN", "starting_structure": "a calculated one from the Alexandria database"}, "values": {"is_altermagnet": false, "largest_spin_moment_within_a_sphere_μB": 0.96}, "ground_state": {"method": "r²SCAN", "program": "dft", "energy_above_hull_meV_per_atom": 25, "magnetic_order": "antiferromagnetic"}, "notes_on_the_results": {"notes": ["In the calculated order, spins are parallel out to 4.05 Å, and opposed in all of the Ti1–Ti1 pairs at 4.18 Å and in all at 5.82 Å. That leaves out the Ti atoms with smaller moments. An element's sites are numbered as they come in the structure. The real crystal's pattern can be another.", "It isn't an altermagnet, since a translation takes one spin's atoms to the other's, which makes the two spins' bands the same at every k-point. None of the orders that were searched is one."]}}